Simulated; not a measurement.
{"formula": "La12InSi5", "space_group": "Immm", "property": "Bader charges", "method": {"name": "r²SCAN, with Bader's analysis of the density", "program": "our DFT code", "known_error": "In our tests on over 100 crystals, our DFT code's and VASP's mean charges of an element differed by 0.01 e in the median, and by about 0.3 e at most, in perchlorates, where our DFT code's match a calculation with all the electrons."}, "notes": ["Sites are numbered by element in the order of the structure's list, and are given only where an element's atoms differ by 0.05 e or more.", "A Bader charge is not an oxidation state: in a salt it's usually smaller, and in an alloy it also counts how the atoms share the space.", "Our own script averages the atoms' charges, and gives any maximum of the density on a bond between two like atoms of a non-metal or metalloid to those atoms.", "Electrons between the atoms, as in an electride, count as an atom's unless the density has a maximum there."], "caution": "The crystal's structure or ground state is in some doubt; see the notes after the results.", "structure": {"cell": {"a": 9.941, "b": 10.284, "c": 10.861}, "sites": [["La", "8l", 0, 0.1991, 0.2696], ["La", "8m", 0.2928, 0, 0.1813], ["La", "8n", 0.2342, 0.3201, 0], ["In", "2a", 0, 0, 0], ["Si", "2c", 0.5, 0.5, 0], ["Si", "4h", 0, 0.3815, 0.5], ["Si", "4j", 0.5, 0, 0.39]], "relaxed_in": "r²SCAN", "starting_structure": "a calculated one from the Alexandria database"}, "values": {"mean_charges_e": {"La": 0.87, "In": -2.06, "Si": -1.67}, "charges_of_unlike_sites_e": {"La1": 0.72, "La2": 0.93, "La3": 0.95, "Si1": -2.1, "Si2": -1.55, "Si3": -1.58}, "mean_basin_volumes_Å3": {"La": 29.7, "In": 47.4, "Si": 30.3}}, "ground_state": {"method": "r²SCAN", "program": "our DFT code", "energy_above_hull_meV_per_atom": 22, "magnetic_order": "ferromagnetic", "kind_of_order_is_decided_in_this_method": false}, "notes_on_the_results": {"notes": ["The remaining notes are on the crystal's structure and ground state.", "The magnetic order is undecided, since the lowest states are too close to rank with confidence. DFT often gives a metal weak moments that the real one lacks, so this one's may not be real."]}, "run_times": {"this_property": ["Our DFT code, r²SCAN single point with Bader charges (18 atoms, 192 k-points, spin-polarised): 1.9 min on 16 vCPUs (AMD EPYC)."]}}